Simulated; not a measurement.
{"formula": "C19H14Cl2O3", "space_group": "P2_1", "property": "electric field gradients and quadrupole couplings", "method": {"name": "r²SCAN+rVV10", "program": "dft", "known_error": "In our tests on 74 crystals, 83 quadrupole couplings of various elements lay typically 10% from the measured ones, and within 25% four times in five, though small ones can be far off."}, "notes": ["The gradients are for atoms at rest. Vzz is the tensor's principal value of largest size. A coupling is the size of eQVzz/h, for the isotope's tabulated quadrupole moment Q (Stone, IAEA, INDC(NDS)-0833, 2021). A site's number counts its element's sites in the structure's order.", "Our tests had no ²H. Where water or a CH₃, NH₃ or NH₄ group turns, a measured coupling is an average, and can be far smaller.", "The remaining notes are on the crystal's structure and ground state.", "In a crystal of molecules, the gap in r²SCAN+rVV10 was typically 35 to 45% narrower than by G₀W₀ in our tests."], "caution": "Some of these results are doubtful; see the notes after them.", "values": {"sites": {"C1": {"Vzz_1e21_V_per_m2": 2.36, "asymmetry": 0.71}, "C2": {"Vzz_1e21_V_per_m2": -3.59, "asymmetry": 0.7}, "C3": {"Vzz_1e21_V_per_m2": 3.89, "asymmetry": 0.36}, "C4": {"Vzz_1e21_V_per_m2": 3.27, "asymmetry": 0.04}, "C5": {"Vzz_1e21_V_per_m2": 3.55, "asymmetry": 0.09}, "C6": {"Vzz_1e21_V_per_m2": 3.55, "asymmetry": 0.11}, "C7": {"Vzz_1e21_V_per_m2": 4.26, "asymmetry": 0.25}, "C8": {"Vzz_1e21_V_per_m2": -2.96, "asymmetry": 0.97}, "C9": {"Vzz_1e21_V_per_m2": 3.08, "asymmetry": 0.05}, "C10": {"Vzz_1e21_V_per_m2": 2.32, "asymmetry": 0.44}, "C11": {"Vzz_1e21_V_per_m2": 2.81, "asymmetry": 0.38}, "C12": {"Vzz_1e21_V_per_m2": 3.29, "asymmetry": 0.12}, "C13": {"Vzz_1e21_V_per_m2": 5.15, "asymmetry": 0.15}, "C14": {"Vzz_1e21_V_per_m2": -3.03, "asymmetry": 1.0}, "C15": {"Vzz_1e21_V_per_m2": -1.08, "asymmetry": 0.65}, "C16": {"Vzz_1e21_V_per_m2": 3.02, "asymmetry": 0.07}, "C17": {"Vzz_1e21_V_per_m2": 0.96, "asymmetry": 0.79}, "C18": {"Vzz_1e21_V_per_m2": 2.37, "asymmetry": 0.32}, "C19": {"Vzz_1e21_V_per_m2": 2.66, "asymmetry": 0.33}, "H1": {"Vzz_1e21_V_per_m2": 2.94, "asymmetry": 0.05, "isotope": "2H", "quadrupole_coupling_size_MHz": 0.203, "highest_NQR_line_MHz": 0.155}, "H2": {"Vzz_1e21_V_per_m2": 2.85, "asymmetry": 0.05, "isotope": "2H", "quadrupole_coupling_size_MHz": 0.197, "highest_NQR_line_MHz": 0.15}, "H3": {"Vzz_1e21_V_per_m2": 2.88, "asymmetry": 0.04, "isotope": "2H", "quadrupole_coupling_size_MHz": 0.199, "highest_NQR_line_MHz": 0.151}, "H4": {"Vzz_1e21_V_per_m2": 2.86, "asymmetry": 0.03, "isotope": "2H", "quadrupole_coupling_size_MHz": 0.197, "highest_NQR_line_MHz": 0.15}, "H5": {"Vzz_1e21_V_per_m2": 2.88, "asymmetry": 0.02, "isotope": "2H", "quadrupole_coupling_size_MHz": 0.199, "highest_NQR_line_MHz": 0.15}, "H6": {"Vzz_1e21_V_per_m2": 2.51, "asymmetry": 0.06, "isotope": "2H", "quadrupole_coupling_size_MHz": 0.173, "highest_NQR_line_MHz": 0.133}, "H7": {"Vzz_1e21_V_per_m2": 2.84, "asymmetry": 0.06, "isotope": "2H", "quadrupole_coupling_size_MHz": 0.197, "highest_NQR_line_MHz": 0.15}, "H8": {"Vzz_1e21_V_per_m2": 2.91, "asymmetry": 0.05, "isotope": "2H", "quadrupole_coupling_size_MHz": 0.201, "highest_NQR_line_MHz": 0.153}, "H9": {"Vzz_1e21_V_per_m2": 2.63, "asymmetry": 0.01, "isotope": "2H", "quadrupole_coupling_size_MHz": 0.181, "highest_NQR_line_MHz": 0.136}, "H10": {"Vzz_1e21_V_per_m2": 2.69, "asymmetry": 0.05, "isotope": "2H", "quadrupole_coupling_size_MHz": 0.186, "highest_NQR_line_MHz": 0.142}, "H11": {"Vzz_1e21_V_per_m2": 2.85, "asymmetry": 0.07, "isotope": "2H", "quadrupole_coupling_size_MHz": 0.197, "highest_NQR_line_MHz": 0.151}, "H12": {"Vzz_1e21_V_per_m2": 2.83, "asymmetry": 0.08, "isotope": "2H", "quadrupole_coupling_size_MHz": 0.195, "highest_NQR_line_MHz": 0.15}, "H13": {"Vzz_1e21_V_per_m2": 2.62, "asymmetry": 0.04, "isotope": "2H", "quadrupole_coupling_size_MHz": 0.181, "highest_NQR_line_MHz": 0.137}, "H14": {"Vzz_1e21_V_per_m2": 2.82, "asymmetry": 0.08, "isotope": "2H", "quadrupole_coupling_size_MHz": 0.195, "highest_NQR_line_MHz": 0.15}, "O1": {"Vzz_1e21_V_per_m2": 14.8, "asymmetry": 0.56, "isotope": "17O", "quadrupole_coupling_size_MHz": 9.14, "highest_NQR_line_MHz": 2.6}, "O2": {"Vzz_1e21_V_per_m2": -14.3, "asymmetry": 0.08, "isotope": "17O", "quadrupole_coupling_size_MHz": 8.84, "highest_NQR_line_MHz": 2.65}, "O3": {"Vzz_1e21_V_per_m2": -17.3, "asymmetry": 0.2, "isotope": "17O", "quadrupole_coupling_size_MHz": 10.7, "highest_NQR_line_MHz": 3.19}, "Cl1": {"Vzz_1e21_V_per_m2": 35.6, "asymmetry": 0.13, "Vzz_axis": "towards a neighbouring C", "isotope": "35Cl", "quadrupole_coupling_size_MHz": 70.3, "highest_NQR_line_MHz": 35.2}, "Cl2": {"Vzz_1e21_V_per_m2": 35.8, "asymmetry": 0.14, "Vzz_axis": "towards a neighbouring C", "isotope": "35Cl", "quadrupole_coupling_size_MHz": 70.7, "highest_NQR_line_MHz": 35.5}}}, "structure": {"cell": {"a": 8.017, "b": 5.527, "c": 17.986, "beta": 92.46}, "sites": [["C", "2a", 0.0054, -0.004, 0.1736], ["C", "2a", 0.0358, 0.9421, 0.2529], ["C", "2a", 0.1397, 0.6127, 0.8348], ["C", "2a", 0.1387, 0.1573, 0.4472], ["C", "2a", 0.1812, 0.3592, 0.4055], ["C", "2a", 0.1957, 0.1385, 0.5208], ["C", "2a", 0.2157, 0.6382, 0.7613], ["C", "2a", 0.2667, 0.3749, 0.0941], ["C", "2a", 0.2809, 0.5404, 0.4376], ["C", "2a", 0.2946, 0.3213, 0.5538], ["C", "2a", 0.2936, 0.4592, 0.1664], ["C", "2a", 0.3373, 0.5227, 0.5115], ["C", "2a", 0.3492, 0.2916, 0.633], ["C", "2a", 0.353, 0.1718, 0.0708], ["C", "2a", 0.3853, 0.5081, 0.756], ["C", "2a", 0.4047, 0.3416, 0.2152], ["C", "2a", 0.4338, 0.5, 0.6746], ["C", "2a", 0.4621, 0.052, 0.1203], ["C", "2a", 0.4891, 0.1351, 0.1929], ["H", "2a", 0.0903, 0.945, 0.1314], ["H", "2a", 0.0611, 0.0163, 0.4222], ["H", "2a", 0.1349, 0.3777, 0.3483], ["H", "2a", 0.1629, -0.0162, 0.5541], ["H", "2a", 0.1984, 0.6778, 0.8863], ["H", "2a", 0.2309, 0.8273, 0.7444], ["H", "2a", 0.2272, 0.6162, 0.1854], ["H", "2a", 0.3107, 0.6981, 0.405], ["H", "2a", 0.3701, 0.3219, 0.7753], ["H", "2a", 0.4076, 0.6731, 0.6476], ["H", "2a", 0.4148, 0.6658, 0.5355], ["H", "2a", 0.425, 0.4129, 0.271], ["H", "2a", 0.4312, 0.9684, 0.3271], ["H", "2a", 0.4734, 0.3929, 0.8988], ["O", "2a", 0.0955, 0.5299, 0.7096], ["O", "2a", 0.1517, 0.84, 0.2847], ["O", "2a", 0.3299, 0.0981, 0.6646], ["Cl", "2a", 0.121, 0.5184, 0.0361], ["Cl", "2a", 0.327, 0.0651, 0.9807]], "relaxed_in": "r²SCAN+rVV10", "starting_structure": "a measured one from the Crystallography Open Database"}, "ground_state": {"method": "r²SCAN+rVV10", "program": "dft", "energy_above_hull_meV_per_atom": 235, "magnetic_order": "none"}, "notes_on_the_results": {"notes": ["By Löwdin's projections, Cl1's p orbital along the axis of Vzz holds 1.27 electrons, and the two across it 1.93 each on average; Cl2's p orbital along the axis of Vzz holds 1.27 electrons, and the two across it 1.93 each on average. These counts move charge from anions to cations, so they compare only between sites with like neighbours, and to about 0.03 electron. In our tests such counts followed large changes of a gradient, but not always those of about 10%.", "Where the asymmetry is near 1, Vzz's sign and axis say little."]}, "run_times": {"this_property": ["r²SCAN+rVV10 single point with electric field gradients (76 atoms, 60 k-points): 68 s on 16 vCPUs (Intel Xeon).", "r²SCAN+rVV10 single point (76 atoms, 60 k-points): 2.0 min on 16 vCPUs (Intel Xeon).", "Together these used 51 vCPU-minutes."]}}